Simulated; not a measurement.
{"formula": "Na2ZnAlF7", "space_group": "Imma", "property": "infrared spectrum", "method": {"name": "r²SCAN, from the harmonic vibrations at Γ and the Born charges", "program": "dft", "known_error": "In our tests of r²SCAN on 200 measured infrared and Raman lines of 41 crystals, half of the frequencies were within 1.6% and nine in ten within 7%, soft ones worst, but no intensity was compared with a measurement."}, "notes": ["By symmetry, the optical modes are 6Ag + 4B1g + 5B2g + 6B3g, seen in Raman spectra alone; 13B1u + 11B2u + 10B3u, seen in infrared spectra alone; and 8Au, seen in neither.", "Only a few kinds of bond are examined in naming a mode's motion, so it may also stretch others.", "The lines are at their harmonic, transverse frequencies, and a negative one is imaginary. Stability away from Γ wasn't calculated. Intensities are areas, averaged over directions and for a mole of the formula as it's written. A relative one has the largest as 100, and is null where symmetry forbids the line. Brackets give the direction of the field that is absorbed. Only the main shares of the kinetic energy are given.", "The remaining notes are on the crystal's structure and ground state.", "The gap of a halide in r²SCAN is typically 25 to 35% too narrow, by our tests."], "caution": "Some of these results are doubtful; see the notes after them.", "structure": {"cell": {"a": 7.052, "b": 10.104, "c": 7.352}, "sites": [["Na", "4a", 0, 0, 0], ["Na", "4c", 0.25, 0.25, 0.25], ["Zn", "4d", 0.25, 0.25, 0.75], ["Al", "4b", 0, 0, 0.5], ["F", "4e", 0, 0.25, 0.8745], ["F", "8h", 0, 0.0829, 0.278], ["F", "16j", 0.1862, 0.112, 0.5638]], "relaxed_in": "r²SCAN", "starting_structure": "a measured one from the Crystallography Open Database"}, "values": {"infrared_active_lines": 34, "strongest_line_cm-1": 615, "its_intensity_km_per_mol": 472, "total_intensity_km_per_mol": 2642, "highest_polar_longitudinal_frequency_cm-1": 711, "lines": [{"frequency_cm-1": -13, "symmetry": "B1u (∥ c)", "relative_intensity": 8, "raman_active": false, "kinetic_energy": "Na 92%"}, {"frequency_cm-1": 16, "symmetry": "B3u (∥ a)", "relative_intensity": 0, "raman_active": false, "kinetic_energy": "Na 97%"}, {"frequency_cm-1": 42, "symmetry": "B2u (∥ b)", "relative_intensity": 20, "raman_active": false, "kinetic_energy": "Na 76%, F 23%"}, {"frequency_cm-1": 52, "symmetry": "B1g", "relative_intensity": null, "raman_active": true, "kinetic_energy": "F 100%"}, {"frequency_cm-1": 91, "symmetry": "B3g", "relative_intensity": null, "raman_active": true, "kinetic_energy": "F 100%"}, {"frequency_cm-1": 92, "symmetry": "Au", "relative_intensity": null, "raman_active": false, "kinetic_energy": "Na 93%"}, {"frequency_cm-1": 97, "symmetry": "B1u (∥ c)", "relative_intensity": 22, "raman_active": false, "kinetic_energy": "Na 72%, F 23%"}, {"frequency_cm-1": 105, "symmetry": "B2u (∥ b)", "relative_intensity": 14, "raman_active": false, "kinetic_energy": "F 67%, Na 16%"}, {"frequency_cm-1": 105, "symmetry": "B3u (∥ a)", "relative_intensity": 2, "raman_active": false, "kinetic_energy": "Na 67%, Zn 24%"}, {"frequency_cm-1": 119, "symmetry": "B2u (∥ b)", "relative_intensity": 0, "raman_active": false, "kinetic_energy": "Na 59%, Zn 22%, F 16%"}, {"frequency_cm-1": 121, "symmetry": "B1u (∥ c)", "relative_intensity": 1, "raman_active": false, "kinetic_energy": "F 58%, Na 19%"}, {"frequency_cm-1": 124, "symmetry": "Au", "relative_intensity": null, "raman_active": false, "kinetic_energy": "F 73%, Al 21%"}, {"frequency_cm-1": 126, "symmetry": "B2g", "relative_intensity": null, "raman_active": true, "kinetic_energy": "F 100%"}, {"frequency_cm-1": 126, "symmetry": "B3u (∥ a)", "relative_intensity": 13, "raman_active": false, "kinetic_energy": "Na 79%"}, {"frequency_cm-1": 138, "symmetry": "Au", "relative_intensity": null, "raman_active": false, "kinetic_energy": "Na 86%"}, {"frequency_cm-1": 143, "symmetry": "Ag", "relative_intensity": null, "raman_active": true, "kinetic_energy": "F 100%"}, {"frequency_cm-1": 144, "symmetry": "B3u (∥ a)", "relative_intensity": 1, "raman_active": false, "kinetic_energy": "F 41%, Zn 39%, Na 19%"}, {"frequency_cm-1": 145, "symmetry": "B3g", "relative_intensity": null, "raman_active": true, "kinetic_energy": "F 100%"}, {"frequency_cm-1": 145, "symmetry": "B1g", "relative_intensity": null, "raman_active": true, "kinetic_energy": "F 100%"}, {"frequency_cm-1": 148, "symmetry": "B3u (∥ a)", "relative_intensity": 35, "raman_active": false, "kinetic_energy": "Zn 41%, F 40%"}, {"frequency_cm-1": 151, "symmetry": "B1u (∥ c)", "relative_intensity": 3, "raman_active": false, "kinetic_energy": "F 43%, Zn 24%, Na 22%"}, {"frequency_cm-1": 163, "symmetry": "Au", "relative_intensity": null, "raman_active": false, "kinetic_energy": "Zn 59%, F 23%, Na 17%"}, {"frequency_cm-1": 170, "symmetry": "B1u (∥ c)", "relative_intensity": 1, "raman_active": false, "kinetic_energy": "Na 59%, Zn 30%"}, {"frequency_cm-1": 173, "symmetry": "B2g", "relative_intensity": null, "raman_active": true, "kinetic_energy": "F 100%"}, {"frequency_cm-1": 177, "symmetry": "B2u (∥ b)", "relative_intensity": 11, "raman_active": false, "kinetic_energy": "F 48%, Na 44%"}, {"frequency_cm-1": 189, "symmetry": "B1u (∥ c)", "relative_intensity": 0, "raman_active": false, "kinetic_energy": "Na 43%, F 41%, Zn 16%"}, {"frequency_cm-1": 189, "symmetry": "B2u (∥ b)", "relative_intensity": 3, "raman_active": false, "kinetic_energy": "F 72%, Na 19%"}, {"frequency_cm-1": 217, "symmetry": "Au", "relative_intensity": null, "raman_active": false, "kinetic_energy": "F 96%"}, {"frequency_cm-1": 224, "symmetry": "B3u (∥ a)", "relative_intensity": 7, "raman_active": false, "kinetic_energy": "F 63%, Zn 30%"}, {"frequency_cm-1": 226, "symmetry": "Ag", "relative_intensity": null, "raman_active": true, "kinetic_energy": "F 100%"}, {"frequency_cm-1": 241, "symmetry": "Au", "relative_intensity": null, "raman_active": false, "kinetic_energy": "F 91%"}, {"frequency_cm-1": 249, "symmetry": "B2u (∥ b)", "relative_intensity": 14, "raman_active": false, "kinetic_energy": "F 58%, Na 24%"}, {"frequency_cm-1": 251, "symmetry": "B3u (∥ a)", "relative_intensity": 1, "raman_active": false, "kinetic_energy": "F 94%"}, {"frequency_cm-1": 269, "symmetry": "B1u (∥ c)", "relative_intensity": 3, "raman_active": false, "kinetic_energy": "F 57%, Na 35%"}, {"frequency_cm-1": 287, "symmetry": "B3g", "relative_intensity": null, "raman_active": true, "kinetic_energy": "F 100%"}, {"frequency_cm-1": 292, "symmetry": "B1g", "relative_intensity": null, "raman_active": true, "kinetic_energy": "F 100%"}, {"frequency_cm-1": 297, "symmetry": "B2u (∥ b)", "relative_intensity": 23, "raman_active": false, "kinetic_energy": "F 60%, Na 26%"}, {"frequency_cm-1": 303, "symmetry": "B1u (∥ c)", "relative_intensity": 11, "raman_active": false, "kinetic_energy": "F 68%, Zn 17%"}, {"frequency_cm-1": 327, "symmetry": "Ag", "relative_intensity": null, "raman_active": true, "kinetic_energy": "F 100%"}, {"frequency_cm-1": 328, "symmetry": "B2g", "relative_intensity": null, "raman_active": true, "kinetic_energy": "F 100%"}, {"frequency_cm-1": 336, "symmetry": "B3g", "relative_intensity": null, "raman_active": true, "kinetic_energy": "F 100%"}, {"frequency_cm-1": 340, "symmetry": "Ag", "relative_intensity": null, "raman_active": true, "kinetic_energy": "F 100%"}, {"frequency_cm-1": 345, "symmetry": "B1u (∥ c)", "relative_intensity": 24, "raman_active": false, "kinetic_energy": "Zn 44%, F 38%, Na 16%"}, {"frequency_cm-1": 363, "symmetry": "B2g", "relative_intensity": null, "raman_active": true, "kinetic_energy": "F 100%"}, {"frequency_cm-1": 366, "symmetry": "B1u (∥ c)", "relative_intensity": 7, "raman_active": false, "kinetic_energy": "F 57%, Al 27%"}, {"frequency_cm-1": 372, "symmetry": "B2u (∥ b)", "relative_intensity": 0, "raman_active": false, "kinetic_energy": "F 62%, Al 18%"}, {"frequency_cm-1": 404, "symmetry": "B3g", "relative_intensity": null, "raman_active": true, "kinetic_energy": "F 100%", "motion": "stretches Al–F"}, {"frequency_cm-1": 428, "symmetry": "Ag", "relative_intensity": null, "raman_active": true, "kinetic_energy": "F 100%"}, {"frequency_cm-1": 432, "symmetry": "B2u (∥ b)", "relative_intensity": 4, "raman_active": false, "kinetic_energy": "F 58%, Al 28%"}, {"frequency_cm-1": 438, "symmetry": "B1g", "relative_intensity": null, "raman_active": true, "kinetic_energy": "F 100%", "motion": "stretches Al–F"}, {"frequency_cm-1": 444, "symmetry": "B1u (∥ c)", "relative_intensity": 4, "raman_active": false, "kinetic_energy": "F 61%, Al 25%"}, {"frequency_cm-1": 451, "symmetry": "B3u (∥ a)", "relative_intensity": 30, "raman_active": false, "kinetic_energy": "F 89%"}, {"frequency_cm-1": 478, "symmetry": "B3u (∥ a)", "relative_intensity": 27, "raman_active": false, "kinetic_energy": "F 52%, Al 35%"}, {"frequency_cm-1": 486, "symmetry": "Au", "relative_intensity": null, "raman_active": false, "kinetic_energy": "F 62%, Al 27%"}, {"frequency_cm-1": 539, "symmetry": "B1u (∥ c)", "relative_intensity": 78, "raman_active": false, "kinetic_energy": "Al 55%, F 44%", "motion": "stretches Al–F"}, {"frequency_cm-1": 544, "symmetry": "B2u (∥ b)", "relative_intensity": 5, "raman_active": false, "kinetic_energy": "Al 61%, F 38%", "motion": "stretches Al–F"}, {"frequency_cm-1": 564, "symmetry": "B2g", "relative_intensity": null, "raman_active": true, "kinetic_energy": "F 100%"}, {"frequency_cm-1": 585, "symmetry": "B3g", "relative_intensity": null, "raman_active": true, "kinetic_energy": "F 100%", "motion": "stretches Al–F"}, {"frequency_cm-1": 615, "symmetry": "B2u (∥ b)", "relative_intensity": 100, "raman_active": false, "kinetic_energy": "Al 50%, F 49%", "motion": "stretches Al–F"}, {"frequency_cm-1": 615, "symmetry": "Ag", "relative_intensity": null, "raman_active": true, "kinetic_energy": "F 100%", "motion": "stretches Al–F"}, {"frequency_cm-1": 622, "symmetry": "B1u (∥ c)", "relative_intensity": 18, "raman_active": false, "kinetic_energy": "Al 52%, F 48%", "motion": "stretches Al–F"}, {"frequency_cm-1": 637, "symmetry": "Au", "relative_intensity": null, "raman_active": false, "kinetic_energy": "Al 51%, F 49%", "motion": "stretches Al–F"}, {"frequency_cm-1": 644, "symmetry": "B3u (∥ a)", "relative_intensity": 68, "raman_active": false, "kinetic_energy": "F 55%, Al 45%", "motion": "stretches Al–F"}]}, "ground_state": {"method": "r²SCAN", "program": "dft", "energy_above_hull_meV_per_atom": 7, "magnetic_order": "none"}, "notes_on_the_results": {"notes": ["The Born charges, as means over directions and each element's atoms, are 1.10 for Na, 2.17 for Zn, 2.84 for Al and −1.03 for F. A line's dipole needn't follow from the mean Born charges, since their principal values run from −1.53 to −0.73 for F.", "The lowest vibration at Γ, at 13i cm⁻¹, is too near zero to tell whether the crystal would distort."]}, "run_times": {"this_property": ["r²SCAN DFPT Γ-point phonons, permittivity and Born charges with their ground state (22 atoms, 45 k-points, further k-points of its own for the field's response): 74 s on 16 vCPUs (Intel Xeon)."]}}